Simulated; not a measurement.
{"material": "perovskite BaSnO₃, as a (111) film at 0% biaxial strain", "wanted": "its permittivity, soft modes and gap, as a capacitor's dielectric", "series": ["perovskite BaMO₃, as a (111) film at 0% biaxial strain: M changes", "perovskite BaSnO₃, as a (hkl) film at 0% biaxial strain: the film's plane changes", "perovskite BaSnO₃, as a (111) film under biaxial strain: the strain changes", "perovskite ASnO₃, as a (111) film at 0% biaxial strain: A changes"], "method": "Plane-wave PAW DFT in VASP 6.6.1 (a patched build, r10), at 0 K and without spin, in a neutral periodic cell, Ba₄Sn₄O₁₂. It has a cutoff of 600 eV, mostly the GW potentials, a correction for Pulay stress, and 16 k-points, moved a quarter of a step off Γ. The learned potential PET-MAD searched for distortions from 33 shaken starts, and PBEsol relaxed its lowest minimum. Each functional relaxed the atoms and the lattice itself, and went on downhill wherever a vibration at Γ was unstable, alone or with a strain, whose stiffness was taken from the learned potential. So only distortions with this cell's period were tried. The film is a bulk cell with no surfaces, which can stretch and shear out of its plane. Its strain is counted from the stress-free cell's lattice in the same functional, made cubic at its own volume, and is positive in tension. Force constants are by central differences: along all 57 directions in PBEsol, and along the soft and polar ones (10 in r²SCAN+rVV10 and 11 in the LDA) in the others, with PBEsol's between the rest. Optical permittivities and Born charges are by perturbation theory, which VASP doesn't have for meta-GGAs. So each permittivity that is labelled r²SCAN+rVV10 has that functional's structure and forces, but PBEsol's optical part and Born charges on that structure. For fields of 1 MV/cm, the atoms are relaxed at fixed strain under the field's forces on their zero-field Born charges, with the symmetry that the field leaves. Gaps are on a finer mesh through Γ. A hybrid's is for the r²SCAN+rVV10 structure, as PBEsol's gap there plus the hybrid's change from it on a coarse mesh. The dielectric-dependent hybrid is PBE0 with its share of exact exchange set to 1 over PBEsol's mean optical permittivity there. G₀W₀'s gap is likewise PBEsol's plus its change, from PBEsol's orbitals in the primitive cell, with full-frequency screening and the basis extrapolated from cutoffs of 250 and 400 eV. ", "definitions": "Permittivities are relative and at fixed strain, for one domain with classical ions at 0 K, and have no part from moving walls, hopping defects or carriers. a, b and c are the conventional axes of the ideal perovskite structure, as this cell deforms them. Where it shears them, values along a, b and c are along the three perpendicular directions that lie nearest to them. A mean is a third of the trace. A numerical range is for every force constant being 0.1 eV/Å² stiffer or softer, and a permittivity is given as over a value where a direction that carries a dipole is too flat to resolve. The permittivity between two fields is the change in electric displacement over the change in field, each applied to the relaxed cell. An axis's soft mode is the lowest transverse vibration that gives at least a tenth of the ions' permittivity along it, or else the one that gives most. Where several give about a tenth, a slight change in the forces can change which that is. Even with no strain, a film's plane can split equal vibrations, and so their share. Vibrations within 5 per cm of each other count as one. A negative frequency is an imaginary one. A polar distortion is one that allows a polarisation which the ions on their ideal sites wouldn't, and may be only a dopant's off-centring. Shifts are from the nearest ideal sites, less the anions' mean shift. Their polarisation has no part from the electrons, and includes that of the atoms that move around a dopant or vacancy, which isn't ferroelectricity. Space groups hold within 0.012 Å, and coordinations are Hoppe's effective ones. A cell's framework is the bonds of the cations on Sn's sites, up to 1.3 times each one's mean length. The cell counts as its phase while it keeps most of the ideal framework's bonds, gains few others, and keeps roughly its shape, so it may be tilted, distorted, or rebuilt around a dopant.", "known_errors": ["Against measurements, where the first method is judged by marks that were set beforehand. In these checks alone, a cell with any polar distortion counts as having a 1/ε of 0, since none of the measured crystals is ferroelectric.", "1/ε of zirconates, hafnates, scandates and like perovskites at room temperature, in r²SCAN+rVV10, PBEsol and the LDA: 22 values are off by a mean 10%, 13% and 11%, or with signs −2.5%, −8% and −2.3% (mark 20%). That passes.", "1/ε between undoped oxides or their axes, in r²SCAN+rVV10, PBEsol and the LDA: 20 changes are off by 23%, 24% and 26% of their mean size (mark 50%); the sign is right in 20, 20 and 20 of 20 (mark 80%). That passes. Scored again afterwards, with each polar cell's own permittivity: 20 changes are off by 24%, 26% and 26% of their mean size; the sign is right in 20, 19 and 20 of 20.", "Anatase's soft mode under strain, with no measurement on strained rutile, in r²SCAN+rVV10, PBEsol and the LDA: 3 changes are off by 113%, 121% and 62% of their mean size (mark 50%); the sign is right in 3, 3 and 3 of 3 (mark 100%). That misses.", "The permittivity in a field has no check against measurements for such oxides.", "Undoped oxides' soft modes at room temperature, in r²SCAN+rVV10, PBEsol and the LDA: 11 values are off by a mean 17%, 27% and 15%, or with signs −14%, −27% and −9% (mark 15%). That misses.", "Lattice constants from rutile to RuO₂, IrO₂ and SnO₂, in r²SCAN+rVV10, PBEsol and the LDA: 6 changes are off by 10%, 17% and 16% of their mean size (mark 20%); the sign is right in 6, 6 and 6 of 6 (mark 100%). That passes.", "Undoped oxides' lattice constants at room temperature, in r²SCAN+rVV10, PBEsol and the LDA: 12 values are off by a mean 0.2%, 0.3% and 1.2%, or with signs −0.2%, −0.3% and −1.2% (mark 0.5%). That passes.", "Undoped oxides' optical permittivity, which for the first method is PBEsol's on its structure, in r²SCAN+rVV10, PBEsol and the LDA: 7 values are off by a mean 15%, 16% and 15%, or with signs 15%, 16% and 15% (mark 10%). That misses.", "Undoped oxides' gaps, mostly optical ones, in HSE06, the dielectric-dependent hybrid, r²SCAN+rVV10, PBEsol and the LDA: 18 values are off by a mean 8%, 6%, 29%, 42% and 40%, or with signs −2.6%, 3.0%, −29%, −42% and −40% (mark 10%); 11 changes are off by 38%, 20%, 38%, 48% and 43% of their mean size (mark 50%); the sign is right in 10, 11, 10, 9 and 10 of 11 (mark 80%). That passes.", "A ferroelectric cell's permittivity is that of one frozen domain. So a dopant or strain that makes it more polar can lower it here, and yet raise it at room temperature, by bringing the Curie point nearer. No such permittivity has a check against measurements.", "A finer k-mesh moved a soft mode's force constant by up to 0.1 eV/Å² in rutile, anatase and SrTiO₃, which is about 3% of a permittivity of 100, and 30% of one of 1,000. Equivalent axes can differ by as much. Four cases were repeated whole on finer meshes, which moved their gaps by under 1%.", "In the first 63 repeats in Quantum ESPRESSO, with other potentials, PBEsol's 1/ε differed by a median 3%. Soft crystals differed more: KTaO₃'s permittivity was about 330 here and 2,500 there, and BaO's 109 and 75.", "The learned potential slightly favours polar forms. Of the first 135 cells that were searched again from another seed, two ended lower, by 1 and 4 meV per formula unit. "], "doubts": ["Some of these results are doubtful; see the notes after them."], "static_permittivity_normal_to_the_film": {"r²SCAN+rVV10": 18.4, "PBEsol": 22.2, "LDA": 20.8}, "static_permittivity_along_a_b_c": {"r²SCAN+rVV10": [18.3, 18.3, 18.3], "PBEsol": [21.4, 21.4, 21.4], "LDA": [20.4, 20.4, 20.4]}, "mean_static_permittivity": {"r²SCAN+rVV10": 18.3, "PBEsol": 21.4, "LDA": 20.4}, "principal_static_permittivities": {"r²SCAN+rVV10": [18.3, 18.3, 18.4], "PBEsol": [21.0, 21.0, 22.2], "LDA": [20.2, 20.2, 20.8]}, "optical_permittivity_along_a_b_c": {"PBEsol on the r²SCAN+rVV10 structure": [4.95, 4.95, 4.95], "PBEsol": [4.99, 4.99, 4.99], "LDA": [4.78, 4.78, 4.78]}, "normal to the film": {"static_permittivity's_numerical_range": {"r²SCAN+rVV10": [18.1, 18.6], "PBEsol": [21.7, 22.6], "LDA": [20.4, 21.1]}, "permittivity_between_fields_of_±1_MV_per_cm": {"r²SCAN+rVV10": 18.4, "PBEsol": 22.2, "LDA": 20.8}, "polarisation_gained_in_each_field_uC_per_cm2": {"r²SCAN+rVV10": [1.54, 1.54], "PBEsol": [1.88, 1.88], "LDA": [1.75, 1.75]}, "energy_stored_in_each_field_J_per_cm3": {"r²SCAN+rVV10": [0.77, 0.77], "PBEsol": [0.94, 0.94], "LDA": [0.87, 0.87]}}, "soft_mode_along_a_b_c_per_cm": {"r²SCAN+rVV10": [135, 135, 135], "PBEsol": [126, 126, 126], "LDA": [131, 131, 131]}, "its_share_of_the_ions'_permittivity": {"r²SCAN+rVV10": [0.33, 0.33, 0.33], "PBEsol": [0.37, 0.37, 0.37], "LDA": [0.37, 0.37, 0.37]}, "the_cell's_lowest_and_highest_optical_vibration_per_cm": {"PBEsol": [18, 736]}, "gap_eV": {"r²SCAN+rVV10": 1.62, "PBEsol": 0.99, "LDA": 1.23, "HSE06": 2.63, "dielectric-dependent hybrid": 2.9, "G₀W₀": 2.7}, "dielectric-dependent_hybrid's_share_of_exact_exchange": 0.202, "space_group": {"r²SCAN+rVV10": "Pm-3m", "PBEsol": "R-3c", "LDA": "R-3c"}, "a_b_c_A": {"r²SCAN+rVV10": [4.121, 4.121, 4.121], "PBEsol": [4.121, 4.121, 4.122], "LDA": [4.085, 4.085, 4.085]}, "angles_deg": {"r²SCAN+rVV10": [90.0, 90.0, 90.0], "PBEsol": [90.0, 90.0, 90.0], "LDA": [90.0, 90.0, 90.0]}, "volume_per_formula_unit_A3": {"r²SCAN+rVV10": 69.98, "PBEsol": 70.01, "LDA": 68.15}, "mean_polar_shift_of_Sn_along_a_b_c_A": {"r²SCAN+rVV10": [0.0, 0.0, 0.0], "PBEsol": [0.0, 0.0, 0.0], "LDA": [0.0, 0.0, 0.0]}, "mean_angle_at_the_anions_that_join_octahedra_deg": {"r²SCAN+rVV10": 180.0, "PBEsol": 174.5, "LDA": 176.1}, "saddles_that_it_left": {"PBEsol": ["Pm-3m, with a vibration of 50i per cm, for a gain of 1.04 meV per formula unit"]}, "as_a_film": {"normal_along_a_b_c": [0.58, 0.58, 0.58], "mean_stress_in_the_plane_GPa": {"r²SCAN+rVV10": 0.0, "PBEsol": -0.2, "LDA": -0.1}, "energy_over_the_stress-free_cell_meV_per_formula_unit": {"r²SCAN+rVV10": 0.0, "PBEsol": 0.1, "LDA": 0.0}}, "what_explains_them_in_r²SCAN+rVV10": {"by_element": {"Ba": {"mean_bond_A": 2.914, "shortest_bond_A": 2.914, "coordination": 12.0, "largest_shift_A": 0.0, "mean_PBEsol_born_charge_along_a_b_c_e": [2.78, 2.78, 2.78]}, "Sn": {"mean_bond_A": 2.06, "shortest_bond_A": 2.06, "coordination": 6.0, "largest_shift_A": 0.0, "mean_PBEsol_born_charge_along_a_b_c_e": [4.44, 4.44, 4.44]}, "O": {"largest_shift_A": 0.0, "mean_PBEsol_born_charge_along_a_b_c_e": [-2.4, -2.4, -2.4]}}, "framework's_bonds": {"ideal": 24, "lost": 0, "new": 0}, "valence_edge": {"over_the_mean_potential_at_the_oxygen_cores_eV": 121.89, "elements'_shares": {"O": 0.99}}, "conduction_edge": {"over_the_mean_potential_at_the_oxygen_cores_eV": 123.51, "elements'_shares": {"Sn": 0.7, "O": 0.29}}}, "changes": {"from": "perovskite BaSnO₃, stress-free", "1000 over the mean static permittivity": {"r²SCAN+rVV10": 0.0, "PBEsol": 0.0, "LDA": -0.1, "methods_agree_on_the_sign": "too close to tell"}, "the gap, in eV": {"r²SCAN+rVV10": 0.0, "PBEsol": 0.02, "LDA": 0.01, "HSE06": 0.0, "dielectric-dependent hybrid": 0.0, "G₀W₀": 0.0, "methods_agree_on_the_sign": "too close to tell"}}, "r²SCAN+rVV10_structure": {"cell_A": [[4.121, 4.121, 0.0], [4.121, -4.121, 0.0], [0.0, 0.0, -8.242]], "fractional_positions": {"Ba": "0.0000 0.0000 0.5000; 0.0000 0.0000 0.0000; 0.5000 0.5000 0.5000; 0.5000 0.5000 0.0000", "Sn": "0.0000 0.5000 0.7500; 0.0000 0.5000 0.2500; 0.5000 0.0000 0.7500; 0.5000 0.0000 0.2500", "O": "0.0000 0.5000 0.5000; 0.0000 0.5000 0.0000; 0.2500 0.2500 0.7500; 0.5000 0.0000 0.5000; 0.2500 0.2500 0.2500; 0.5000 0.0000 0.0000; 0.2500 0.7500 0.7500; 0.2500 0.7500 0.2500; 0.7500 0.2500 0.7500; 0.7500 0.7500 0.7500; 0.7500 0.2500 0.2500; 0.7500 0.7500 0.2500"}}, "notes_on_the_results": {"doubts": ["In PBEsol and the LDA a vibration is so flat that the space group, and the directions of any tilts or polarisation, aren't settled.", "In PBEsol the gap is under 1 eV, where a functional's error in it weighs heavily on the permittivity."]}, "run_times": ["a search with the learned potential PET-MAD, 2 runs (20 atoms): 73 to 100 s each on 16 vCPUs (AMD EPYC).", "PBEsol relaxation in VASP, 6 runs (20 atoms): 140 to 409 s each on 16 vCPUs (AMD EPYC, Intel Xeon).", "PBEsol forces on displaced atoms in VASP, 6 runs (20 atoms): 471 to 769 s each on 16 vCPUs (AMD EPYC, Intel Xeon).", "r²SCAN+rVV10 relaxation in VASP, 2 runs (20 atoms): 1,341 to 1,662 s each on 16 vCPUs (AMD EPYC).", "PBEsol permittivity and Born charges by perturbation theory in VASP, 3 runs (20 atoms): 794 to 1,086 s each on 16 vCPUs (AMD EPYC).", "r²SCAN+rVV10 forces on displaced atoms in VASP, 5 runs (20 atoms): 595 to 1,218 s each on 16 vCPUs (AMD EPYC, Intel Xeon).", "r²SCAN+rVV10 relaxation under constant forces in VASP (20 atoms): 548 s on 16 vCPUs (AMD EPYC).", "r²SCAN+rVV10 levels on a fine mesh in VASP (20 atoms): 403 s on 16 vCPUs (AMD EPYC).", "PBEsol relaxation under constant forces in VASP (20 atoms): 127 s on 16 vCPUs (AMD EPYC).", "PBEsol levels on a fine mesh in VASP, 3 runs (20 atoms): 127 to 335 s each on 16 vCPUs (AMD EPYC, Intel Xeon).", "LDA relaxation in VASP, 2 runs (20 atoms): 311 to 349 s each on 16 vCPUs (AMD EPYC).", "LDA forces on displaced atoms in VASP, 3 runs (20 atoms): 108 to 527 s each on 16 vCPUs (AMD EPYC).", "LDA permittivity and Born charges by perturbation theory in VASP (20 atoms): 753 s on 16 vCPUs (AMD EPYC).", "LDA relaxation under constant forces in VASP (20 atoms): 161 s on 16 vCPUs (AMD EPYC).", "LDA levels on a fine mesh in VASP (20 atoms): 182 s on 16 vCPUs (AMD EPYC).", "HSE06 single point in VASP, 2 runs (20 atoms): 358 to 479 s each on 32 vCPUs (AMD EPYC, Intel Xeon).", "dielectric-dependent hybrid single point in VASP (20 atoms): 459 s on 32 vCPUs (AMD EPYC).", "PBEsol levels corrected by G₀W₀ in VASP (5 atoms): 845 s on 32 vCPUs (Intel Xeon)."]}